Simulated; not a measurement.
{"conductor": "Mo (bcc)", "grain_boundary": "asymmetric 35.4° boundary (1 -4 1)/(-11 -4 5) (Σ27)", "guest": "O", "series": ["O at the asymmetric 35.4° boundary (1 -4 1)/(-11 -4 5) (Σ27) of Mo (bcc)", "3.17 guests per nm² at the asymmetric 35.4° boundary (1 -4 1)/(-11 -4 5) (Σ27) of Mo (bcc)"], "method_of_the_energies": "Plane-wave PAW DFT in our DFT code, at 0 K, without vibrations or spin–orbit coupling. The periodic cell has 256 atoms, and two boundaries about 16 Å apart, which an inversion makes alike. r²SCAN relaxed its atoms (to 0.015 eV/Å, on a coarser mesh, and without the program's test for saddles) and its third vector. The energies are single points on a mesh of 16 k-points in the whole zone, in a single layer along the normal, with a Gaussian smearing of 0.15 eV extrapolated to none, and with the search for lower electronic states on. Those in PBEsol and RPBE are on r²SCAN's structures, scaled evenly to each method's own bulk volume. The plane waves fade out smoothly around 540 eV in r²SCAN, 510 eV in PBEsol and 510 eV in RPBE. The segregation energy is the mean cost of moving a guest to the boundary from the perfect crystal, so a negative one favours the boundary. In the perfect crystal the guest has the lowest of 3 forms that r²SCAN relaxed, in holes that a learned potential proposed or in an atom's place. That cell is fixed, and has 144 sites and 64 k-points. Any of the host's atoms that are gained or lost count at the bulk's energy. The clean boundary has the same cutoffs and k-points.", "method_of_the_resistance": "Landauer transmission at zero bias between two semi-infinite perfect crystals, from plane-wave PAW DFT in our DFT code, in r²SCAN, PBEsol and LAK (the meta-GGA of Lebeda, Aschebrock and Kümmel), all on one structure. The junction's potential comes from a slab of 370 atoms, with about 15 Å or more of each crystal, k-points that span 38 Å or more, a Gaussian smearing of 0.1 eV and no search for lower electronic states. Each crystal's potential comes from a bulk run of its own. The plane waves fade out smoothly around 540 eV in r²SCAN, 510 eV in PBEsol and 570 eV in LAK. The conductance per area, G, is averaged over the electrons' energies at 300 K, with the atoms at rest, and is summed over 42 inequivalent k-points in r²SCAN, on a fixed mesh of 10×8. With G₁ and G₂ the perfect crystals' ballistic conductances, the specific resistance is 1/G − (1/G₁ + 1/G₂)/2, a formula that takes the arriving electrons' directions to be randomised. 1 fΩ m² is 10⁻¹⁵ Ω m². The junction is one boundary of the periodic cell, cut midway to the next on each side, and not relaxed again. The program's second, refined self-consistent run was left out.", "structure_found_by": "The clean boundary is the lowest that r²SCAN relaxed after a search on learned potentials. Each of its repeats was given 4 guests. 2 independent searches, and one more from their best, made 2,970 trials on the learned PET-MAD-XS, many with annealing, that varied the guests' places and the host's atoms. The learned PET-MAD ranked the best, and another learned potential annealed the lowest again. r²SCAN relaxed 11 candidates, and this is the lowest that ended soundly, as the relaxation's mesh ranked them. No larger repeat was tried, and the search kept the boundary to a layer about 10 Å thick. The host could rebuild, so the added resistance includes any change of the host's own form, and the segregation energy any gain that the clean boundary's search had missed.", "tests": "For three lone O and C atoms at such boundaries in Ru and Cu, finer meshes at the boundary changed the segregation energy by at most 0.025 eV (2.5%). A finer sum over k-points, with 15 Å of each crystal in place of 11, changed the added resistance by at most 3% of itself. Thicker grains weren't tested with a guest. Without one, grains about 1.7 times as thick changed the resistance by 7% in MoSi2, by 4% in Cu and by under 2% in seven other conductors. On 15 ordered grain boundaries in 11 conductors, 25 Å of each crystal in the slab changed the resistance by at most 0.5%. As a second code, SIESTA with TBtrans repeated 21 of our smaller general boundaries and faults in PBEsol, on the same structures and by the same formula. Of those, 9 had guests, and all were drawn at random. Our DFT code's whole resistance differed from SIESTA's by a median 0.9%, and by at most 19%.", "lab_check": "We found no usable measurement of what a known amount of an impurity adds to a boundary's resistance. On elemental metals' clean boundaries this method missed its lab check, as in earlier studies, since real polycrystals resisted up to several times as much. These energies haven't been compared with measurements.", "geometry": {"chosen": "At random, from the boundaries with unlike planes on the two sides that fit a small periodic cell, are turned by over 15° and lie over 10° from a symmetric one, leaving out those near Σ3 to Σ11. It stands for a general boundary, but isn't a draw from a real film's.", "lower grain": {"plane": "(1 -4 1)", "along_x": "[-1 -1 -3]"}, "upper grain": {"plane": "(-11 -4 5)", "along_x": "[-1 -1 -3]"}, "disorientation_deg": 35.4, "that_smallest_equivalent_rotation's_axis_from_the_boundary's_normal_deg": 18, "sigma": 27, "largest_strain_of_either_grain_in_the_plane_percent": 0.0, "r²SCAN_lattice_constants_A": [3.151, 3.151, 3.151]}, "doubts": ["Some of these results are doubtful; see the notes after them."], "guests_per_nm2": 3.17, "segregation_energy_eV": {"r²SCAN": -2.87, "PBEsol": -2.86, "RPBE": -2.77}, "resistance": {"r²SCAN": {"specific_resistance_fOhm_m2": 1.07, "conductance_per_fOhm_m2": 0.5289, "perfect_crystal's_ballistic_conductance_per_fOhm_m2": {"lower grain": 1.23, "upper grain": 1.21}, "percent_of_channels_reflected": {"lower grain": 57.0, "upper grain": 56.3}, "percent_that_must_reflect_for_want_of_a_channel_at_the_same_wavevector_of_this_cell": {"lower grain": 3.0, "upper grain": 2.0}, "change_in_the_resistance_on_every_other_k_point_percent": -1.1}, "PBEsol": {"specific_resistance_fOhm_m2": 1.02, "conductance_per_fOhm_m2": 0.5516, "perfect_crystal's_ballistic_conductance_per_fOhm_m2": {"lower grain": 1.27, "upper grain": 1.25}, "percent_of_channels_reflected": {"lower grain": 56.5, "upper grain": 55.9}, "percent_that_must_reflect_for_want_of_a_channel_at_the_same_wavevector_of_this_cell": {"lower grain": 3.0, "upper grain": 2.0}, "change_in_the_resistance_on_every_other_k_point_percent": -0.4}, "LAK": {"specific_resistance_fOhm_m2": 1.14, "conductance_per_fOhm_m2": 0.5017, "perfect_crystal's_ballistic_conductance_per_fOhm_m2": {"lower grain": 1.19, "upper grain": 1.16}, "percent_of_channels_reflected": {"lower grain": 57.7, "upper grain": 56.9}, "percent_that_must_reflect_for_want_of_a_channel_at_the_same_wavevector_of_this_cell": {"lower grain": 4.0, "upper grain": 2.0}, "change_in_the_resistance_on_every_other_k_point_percent": -1.2}}, "its_range_across_methods_as_percent_of_their_mean": 11.4, "resistivity_that_one_such_boundary_across_a_line_every_10_nm_would_add_uOhm_cm": {"r²SCAN": 10.7, "PBEsol": 10.2, "LAK": 11.4}, "the_clean_boundary": {"r²SCAN_energy_J_m2": 2.17, "specific_resistance_fOhm_m2": {"r²SCAN": 0.944, "PBEsol": 0.908, "LAK": 0.996}}, "added_resistance": {"fOhm_m2": {"r²SCAN": 0.126, "PBEsol": 0.111, "LAK": 0.146}, "as_percent_of_the_clean": {"r²SCAN": 13.4, "PBEsol": 12.2, "LAK": 14.7}, "agreement": "Every method has the resistance rise.", "fOhm_m2_on_every_other_k_point": {"r²SCAN": 0.116, "PBEsol": 0.105, "LAK": 0.138}}, "the_boundary": {"about": "In r²SCAN, against the perfect crystal with as many atoms. An atom is disturbed if its dozen or so nearest neighbours lie, as a root mean square, over 0.27 Å from their places on either side. Those counts, the distances and the holes are of the host's atoms alone. A guest's neighbours reach to 1.25 times its shortest bond to another element, allowing for the atoms' sizes.", "guests": [{"height_over_the_boundary's_plane_A": -0.2, "neighbours_A": [["Mo", 2.03], ["Mo", 2.05], ["Mo", 2.1], ["Mo", 2.14]], "Voronoi_volume_A3": 12.4, "Bader_charge_e": -1.21}, {"height_over_the_boundary's_plane_A": -0.8, "neighbours_A": [["Mo", 2.05], ["Mo", 2.05], ["Mo", 2.08], ["Mo", 2.09]], "Voronoi_volume_A3": 12.0, "Bader_charge_e": -1.19}, {"height_over_the_boundary's_plane_A": -0.2, "neighbours_A": [["Mo", 2.03], ["Mo", 2.05], ["Mo", 2.1], ["Mo", 2.14]], "Voronoi_volume_A3": 12.4, "Bader_charge_e": -1.21}, {"height_over_the_boundary's_plane_A": -0.8, "neighbours_A": [["Mo", 2.05], ["Mo", 2.05], ["Mo", 2.08], ["Mo", 2.09]], "Voronoi_volume_A3": 12.0, "Bader_charge_e": -1.19}], "the_guest_in_the_bulk": {"sort": "an added atom", "neighbours_A": [["Mo", 1.94], ["Mo", 1.94], ["Mo", 2.12], ["Mo", 2.2], ["Mo", 2.28], ["Mo", 2.42]], "Voronoi_volume_A3": 9.8, "Bader_charge_e": -1.28}, "with_the_guests": {"repeat's_area_A2": 126.3, "excess_volume_A3_per_A2": 0.42, "disturbed_atoms_per_nm2": 33.2, "thickness_of_their_layer_A": 6.2, "change_in_pairs_within_3.8_A_per_nm2": {"Mo–Mo": -11.1}, "shortest_distances_A": {"Mo–Mo": {"here": 2.52, "in_the_bulk": 2.73}}, "roomiest_hole's_distance_to_its_atoms_A": {"here": 2.36, "in_the_bulk": 1.76}}, "clean": {"repeat's_area_A2": 126.3, "excess_volume_A3_per_A2": 0.23, "disturbed_atoms_per_nm2": 28.5, "thickness_of_their_layer_A": 4.8, "change_in_pairs_within_3.8_A_per_nm2": {"Mo–Mo": -9.5}, "shortest_distances_A": {"Mo–Mo": {"here": 2.41, "in_the_bulk": 2.73}}, "roomiest_hole's_distance_to_its_atoms_A": {"here": 2.3, "in_the_bulk": 1.76}}}, "structure": {"repeat_in_the_plane_A": [[10.4499, 0.0, 0.0], [0.475, 12.0915, 0.0]], "lower_crystal": {"fills_the_heights_below_A": 0.0, "vectors_A": [[-1.9, -4.0305, 0.0], [5.225, 0.0, 0.0], [-2.85, -1.1196, 0.7426]], "atoms_A": [["Mo", 2.612, 8.621, -0.371]]}, "atoms_between_A": [["Mo", 8.313, 3.479, 0.333], ["Mo", 3.088, 3.479, 0.333], ["Mo", 6.886, 11.529, 0.374], ["Mo", 1.661, 11.529, 0.374], ["Mo", 10.21, 7.492, 0.391], ["Mo", 4.985, 7.492, 0.391], ["Mo", 0.238, 2.358, 1.076], ["Mo", 5.463, 2.358, 1.076], ["Mo", 7.358, 6.378, 1.13], ["Mo", 2.133, 6.378, 1.13], ["Mo", 4.042, 10.405, 1.139], ["Mo", 9.267, 10.405, 1.139], ["Mo", 2.61, 1.237, 1.827], ["Mo", 7.835, 1.237, 1.827], ["Mo", 9.73, 5.267, 1.848], ["Mo", 4.506, 5.267, 1.848], ["Mo", 6.419, 9.28, 1.899], ["Mo", 1.194, 9.28, 1.899], ["Mo", 1.653, 4.158, 2.581], ["Mo", 6.878, 4.158, 2.581], ["Mo", 10.213, 0.102, 2.592], ["Mo", 4.988, 0.102, 2.592], ["Mo", 8.791, 8.163, 2.658], ["Mo", 3.566, 8.163, 2.658], ["Mo", 9.243, 3.038, 3.29], ["Mo", 4.018, 3.038, 3.29], ["Mo", 7.828, 11.072, 3.334], ["Mo", 2.603, 11.072, 3.334], ["Mo", 5.933, 7.055, 3.395], ["Mo", 0.708, 7.055, 3.395], ["Mo", 1.184, 1.923, 3.998], ["Mo", 6.409, 1.923, 3.998], ["Mo", 3.072, 5.94, 4.104], ["Mo", 8.297, 5.94, 4.104], ["Mo", 10.198, 9.948, 4.113], ["Mo", 4.973, 9.948, 4.113], ["Mo", 8.814, 0.804, 4.747], ["Mo", 3.589, 0.804, 4.747], ["Mo", 10.614, 4.833, 4.793], ["Mo", 5.389, 4.833, 4.793], ["Mo", 7.347, 8.831, 4.886], ["Mo", 2.122, 8.831, 4.886], ["Mo", 2.506, 3.778, 5.544], ["Mo", 7.731, 3.778, 5.544], ["Mo", 1.237, 11.758, 5.547], ["Mo", 6.462, 11.758, 5.547], ["Mo", 9.74, 7.689, 5.689], ["Mo", 4.515, 7.689, 5.689], ["Mo", 10.108, 2.637, 6.197], ["Mo", 4.883, 2.637, 6.197], ["Mo", 3.558, 10.625, 6.293], ["Mo", 8.783, 10.625, 6.293], ["Mo", 1.616, 6.509, 6.418], ["Mo", 6.841, 6.509, 6.418], ["Mo", 7.423, 1.531, 6.804], ["Mo", 2.198, 1.531, 6.804], ["Mo", 5.933, 9.504, 7.081], ["Mo", 0.708, 9.504, 7.081], ["O", 2.345, 4.798, 7.355], ["O", 7.57, 4.798, 7.355], ["Mo", 9.451, 5.596, 7.453], ["Mo", 4.226, 5.596, 7.453], ["Mo", 4.639, 0.254, 7.629], ["Mo", 9.864, 0.254, 7.629], ["Mo", 2.929, 8.204, 7.818], ["Mo", 8.154, 8.204, 7.818], ["O", 4.494, 3.582, 7.98], ["O", 9.719, 3.582, 7.98], ["Mo", 6.072, 2.55, 8.729], ["Mo", 0.847, 2.55, 8.729], ["Mo", 7.741, 12.043, 8.755], ["Mo", 2.516, 12.043, 8.755], ["Mo", 5.497, 7.505, 9.0], ["Mo", 10.722, 7.505, 9.0], ["Mo", 4.193, 9.997, 9.121], ["Mo", 9.418, 9.997, 9.121], ["Mo", 7.036, 5.343, 9.255], ["Mo", 1.811, 5.343, 9.255], ["Mo", 8.49, 2.914, 9.604], ["Mo", 3.265, 2.914, 9.604], ["Mo", 9.811, 0.666, 10.137], ["Mo", 4.586, 0.666, 10.137], ["Mo", 1.274, 10.349, 10.186], ["Mo", 6.499, 10.349, 10.186], ["Mo", 2.714, 8.097, 10.494], ["Mo", 7.939, 8.097, 10.494], ["Mo", 9.359, 5.805, 10.554], ["Mo", 4.134, 5.805, 10.554], ["Mo", 0.387, 3.557, 11.024], ["Mo", 5.612, 3.557, 11.024], ["Mo", 6.987, 1.145, 11.238], ["Mo", 1.762, 1.145, 11.238], ["Mo", 8.85, 10.939, 11.515], ["Mo", 3.625, 10.939, 11.515], ["Mo", 5.088, 8.614, 11.684], ["Mo", 10.313, 8.614, 11.684], ["Mo", 1.275, 6.352, 11.899], ["Mo", 6.5, 6.352, 11.899], ["Mo", 2.728, 4.037, 12.097], ["Mo", 7.953, 4.037, 12.097], ["Mo", 4.123, 1.721, 12.457], ["Mo", 9.348, 1.721, 12.457], ["Mo", 6.019, 11.451, 12.717], ["Mo", 0.794, 11.451, 12.717], ["Mo", 2.228, 9.154, 12.934], ["Mo", 7.453, 9.154, 12.934], ["Mo", 8.876, 6.838, 13.15], ["Mo", 3.651, 6.838, 13.15], ["Mo", 10.312, 4.571, 13.384], ["Mo", 5.087, 4.571, 13.384], ["Mo", 1.282, 2.226, 13.667], ["Mo", 6.507, 2.226, 13.667], ["Mo", 3.177, 11.996, 13.945], ["Mo", 8.402, 11.996, 13.945], ["Mo", 9.83, 9.664, 14.182], ["Mo", 4.605, 9.664, 14.182], ["Mo", 6.034, 7.373, 14.407], ["Mo", 0.809, 7.373, 14.407], ["Mo", 2.227, 5.069, 14.632], ["Mo", 7.452, 5.069, 14.632], ["Mo", 8.877, 2.774, 14.88], ["Mo", 3.652, 2.774, 14.88], ["Mo", 10.297, 0.43, 15.156], ["Mo", 5.072, 0.43, 15.156], ["Mo", 6.977, 10.202, 15.421], ["Mo", 1.752, 10.202, 15.421], ["Mo", 8.404, 7.887, 15.652], ["Mo", 3.179, 7.887, 15.652]], "upper_crystal": {"fills_the_heights_above_A": 15.771, "vectors_A": [[-5.225, 0.0, 0.0], [-0.475, -12.0915, 0.0], [1.425, -2.3138, 0.2475]], "atoms_A": [["Mo", 8.403, 7.899, 15.647]]}}, "notes_on_the_results": {"doubts": ["The host has changed its form, which the added resistance includes. With the guests taken out again, r²SCAN relaxes it to 0.06 eV a repeat above the clean form, where it has 1.02 fΩ m² against the clean form's 0.944."]}, "run_times": ["search for the boundary's low forms, on the learned potentials PET-MAD-XS and PET-MAD, 3 runs: 4,065 to 4,233 s each on 32 vCPUs (AMD EPYC).", "anneals by molecular dynamics, and relaxations with a learned potential, and not DFT (256 atoms): 354 s on one shared H100.", "r²SCAN relaxation of a form of the boundary, in our DFT code, 11 runs (256 atoms): 326 to 1,325 s each on 32 vCPUs (AMD EPYC, AMD EPYC 9755, Intel Xeon).", "r²SCAN single points of the grains' perfect crystals, in our DFT code, 2 runs (1 atoms): 8 to 16 s each on one H200.", "r²SCAN relaxation of the clean boundary, in our DFT code (248 atoms): 13 s on one H200.", "relaxations of the guest in the perfect crystal's holes, on the learned potential PET-MAD (145 atoms): 72 s on 32 vCPUs (AMD EPYC).", "r²SCAN relaxation of the guest in the perfect crystal, in our DFT code, 3 runs (144 to 145 atoms): 22 to 33 s each on one H200.", "r²SCAN single point of the perfect supercell, in our DFT code, 2 runs (144 atoms): 8 to 79 s each on one H200.", "r²SCAN single point of the guest in the perfect crystal, in our DFT code (145 atoms): 90 s on one H200.", "PBEsol relaxation of the bulk, in our DFT code (1 atoms): 7 s on 16 vCPUs (AMD EPYC).", "PBEsol single point of the guest in the perfect crystal, in our DFT code (145 atoms): 57 s on one H200.", "PBEsol single point of the perfect supercell, in our DFT code (144 atoms): 38 s on one H200.", "RPBE relaxation of the bulk, in our DFT code (1 atoms): 9 s on 16 vCPUs (AMD EPYC).", "RPBE single point of the guest in the perfect crystal, in our DFT code (145 atoms): 58 s on one H200.", "RPBE single point of the perfect supercell, in our DFT code (144 atoms): 38 s on one H200.", "r²SCAN single point of the bicrystal with its guests, in our DFT code (256 atoms): 212 s on one H100.", "PBEsol single point of the bicrystal with its guests, in our DFT code (256 atoms): 102 s on one H100.", "PBEsol single points of the grains' perfect crystals, in our DFT code (1 atoms): 12 s on one H200.", "RPBE single point of the bicrystal with its guests, in our DFT code (256 atoms): 110 s on one H100.", "RPBE single points of the grains' perfect crystals, in our DFT code (1 atoms): 26 s on one H200.", "r²SCAN single point of the bicrystal, in our DFT code (248 atoms): 186 s on one H200.", "PBEsol single point of the bicrystal, in our DFT code (248 atoms): 91 s on one H200.", "RPBE single point of the bicrystal, in our DFT code (248 atoms): 102 s on one H200.", "r²SCAN transmission in our DFT code, 2 runs (366 to 370 atoms): 627 to 630 s each on one H100.", "PBEsol transmission in our DFT code (370 atoms): 404 s on one H100.", "LAK transmission in our DFT code (370 atoms): 708 s on one H100.", "r²SCAN transmission in our DFT code (366 atoms): 341 s on one H200.", "PBEsol transmission in our DFT code (366 atoms): 330 s on one H200.", "LAK transmission in our DFT code (366 atoms): 398 s on one H200.", "r²SCAN relaxation of the boundary with its guests taken out again, in our DFT code (248 atoms): 36 s on one H100."]}